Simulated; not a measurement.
{"formula": "Sr3MgPt3", "space_group": "Cmcm", "property": "orbital make-up of the electronic states", "method": {"name": "r²SCAN, with Löwdin's projections of the states", "program": "our DFT code", "known_error": "In our tests on 61 crystals, our DFT code and VASP agreed within 0.05 eV on a centre and 1 point on a share nine times in ten, but another choice of orbitals often changes a share by 10 to 60% of itself, and typically moves a centre by 0.1 eV, or by 0.3 for an early metal's d and 0.7 for a metal's p."}, "notes": ["Our DFT code projects the states on free atoms' orbitals, made orthogonal by Löwdin's method, and our own script averages over energy, so counts and shares are approximate.", "A shell's centre is the mean energy of the middle 80% of its filled states, over all its element's atoms, and its marks are the means around their 10% and 90% points. Its count includes its share of the bonds, so a formally empty shell has one too.", "Energies are from the Fermi level, and states are counted down to −12 eV. A shell may have gaps between its marks, so its centre is a mean and needn't be a level. Weight in a distant band can pull a mark far out, and the centre too.", "Densities of states are of both spins, and are converged to about 5%, except beside narrow peaks and in dips. Those at the Fermi level are averaged over about 0.1 eV, so beside a steep edge they take in its tail.", "The empty d shell of Sr is projected on for the shares, and not for the counts.", "The d shell of Sr is wide enough to take in part of the neighbours' states, so its weight at the Fermi level can be too high.", "These states are calculated without spin–orbit coupling, which would split Pt 5d."], "caution": "Some of these results are doubtful; see the notes after them.", "values": {"filled_shells": {"Pt 5d": {"electrons_per_atom": 9.4, "centre_eV": -2.97, "lower_mark_eV": -4.0, "upper_mark_eV": -1.8}}, "states_at_the_fermi_level_per_eV_per_atom": 0.4, "mean_states_per_eV_per_atom_in_ranges_from_the_fermi_level": {"−1.5 to 0 eV": 0.35, "−0.3 to 0 eV": 0.4, "0 to 0.3 eV": 0.36, "0 to 1.5 eV": 0.55}, "shares_at_the_fermi_level_percent": {"Sr 4d": 41, "Pt 5d": 20, "the rest": 40}, "states_at_the_fermi_level_per_eV_per_atom_of_its_element": {"Sr 4d": 0.38, "Pt 5d": 0.18}}, "structure": {"cell": {"a": 4.416, "b": 11.098, "c": 14.503}, "sites": [["Sr", "4c", 0, 0.0049, 0.25], ["Sr", "8f", 0, 0.2864, 0.1071], ["Mg", "4a", 0, 0, 0], ["Pt", "4c", 0, 0.6984, 0.25], ["Pt", "8f", 0, 0.4229, 0.5858]], "relaxed_in": "r²SCAN", "starting_structure": "a calculated one from the Alexandria database"}, "ground_state": {"method": "r²SCAN", "program": "our DFT code", "energy_above_hull_meV_per_atom": 1, "magnetic_order": "none"}, "notes_on_the_results": {"notes": ["Within 1.5 eV of the Fermi level the density of states, per eV and atom and averaged over about 0.1 eV, is highest (1.00) at the upper end of that range. Within 1.5 eV of the Fermi level it is lowest (0.20) at −1.40 eV.", "The rest of the states lies in shells that aren't named, such as most elements' outer s, or in no orbital, as between the atoms. At the Fermi level it is so large that the named shells are a poor description. Most metals' empty p shells aren't projected on, so their neighbours' counts and shares take in part of that weight."]}, "run_times": {"this_property": ["Our DFT code, r²SCAN single point with density of states, 2 runs (14 atoms, 243 k-points, 1,280-point k-mesh for the density of states): 55 to 56 s each on 16 vCPUs (AMD EPYC).", "Of these, the runs added for the analysis of the shells (methods run: r²SCAN) used 15 vCPU-minutes.", "Of these, the runs added for the analysis of the Fermi level (methods run: r²SCAN) used 15 vCPU-minutes.", "A calculation may also rest on runs that weren't added for it."]}}